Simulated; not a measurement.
{"formula": "Fe2Pd3Cu", "space_group": "P4/mmm", "property": "magnetic moments under pressure", "method": {"name": "r²SCAN, from cells of slightly less and more volume with the shape and atoms relaxed, at 0 K", "program": "dft", "known_error": "In our tests of r²SCAN on three strongly magnetic metals, the net moment's fall with pressure was within 12% of the measured one in two of them, but three times too small in YFe₂, and in 29 crystals whose d ln m/d ln V was 1 or more, another meta-GGA found no magnetic order in half, and typically differed by a factor of two in the rest."}, "notes": ["The remaining notes are on the crystal's structure and ground state.", "r²SCAN puts the magnetic metals Cr, Fe and Co too low in energy beside many of their compounds, so one that has been made can seem unstable, most of all where that element is among its competing phases.", "r²SCAN can give a metal moments that are too large, or that the real one lacks, and can choose the wrong order."], "values": {"log_moment_slope_with_log_volume": 0.3, "hydrostatic_bulk_modulus_GPa": 174}, "structure": {"cell": {"a": 2.739, "c": 10.857}, "sites": [["Fe", "2g", 0, 0, 0.1698], ["Pd", "1c", 0.5, 0.5, 0], ["Pd", "2h", 0.5, 0.5, 0.3355], ["Cu", "1b", 0, 0, 0.5]], "relaxed_in": "r²SCAN", "starting_structure": "a calculated one from the Alexandria database"}, "ground_state": {"method": "r²SCAN", "program": "dft", "energy_above_hull_meV_per_atom": 28, "magnetic_order": "ferromagnetic"}, "notes_on_the_results": {"notes": ["With 2% less and more volume (steps of 0.02 in ln V), and the shape and atoms relaxed, in the same magnetic order, the pressure changes by +3.66 and −3.31 GPa, which is a bulk modulus of 174 GPa. Each 1% of volume changes a by 0.34% and c by 0.31%.", "The integral of the spin density's size, which is 1.34 μB per atom, changes by −0.63% when squeezed and by +0.59% when stretched, so d ln m/d ln V is 0.30. The net moment changes by −0.049 and +0.045 μB per formula unit."]}, "run_times": {"this_property": ["r²SCAN relaxation in a fixed cell, 7 runs (6 atoms, 1,014 k-points, spin-polarised): from 8 s (1 step) to 15 s (3 steps) on 16 vCPUs, summing to 78 s."]}}